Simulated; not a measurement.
{"formula": "Sr2RhN2", "space_group": "I4/mmm", "property": "electric field gradients and quadrupole couplings", "method": {"name": "r²SCAN", "program": "dft", "known_error": "In our tests on 74 crystals, none a known magnet or with a U, 83 quadrupole couplings lay typically 10% from the measured ones, but small ones can be far off, and in four salts with nearly degenerate d orbitals Fe's Mössbauer splittings were mostly 1.6 to 3 times too large."}, "notes": ["The gradients are for atoms at rest. Vzz is the tensor's principal value of largest size. A coupling is the size of eQVzz/h, for the isotope's tabulated quadrupole moment Q (Stone, IAEA, INDC(NDS)-0833, 2021).", "The gradients are those of the magnetic state, whose order, uneven filling of the orbitals or slight distortion can give a site a gradient or an asymmetry that the structure's symmetry forbids. Where it makes a site's atoms differ, the largest is given. An NQR line leaves out the hyperfine field of that order, which would split it.", "The remaining notes are on the crystal's structure and ground state.", "r²SCAN can give a metal moments that are too large, or that the real one lacks, and can choose the wrong order."], "caution": "Some of these results are doubtful; see the notes after them.", "structure": {"cell": {"a": 3.864, "c": 12.699}, "sites": [["Sr", "4e", 0, 0, 0.3541], ["Rh", "2a", 0, 0, 0], ["N", "4e", 0, 0, 0.1459]], "relaxed_in": "r²SCAN", "starting_structure": "a calculated one, made by putting other elements into a structure from the Materials Project or the Crystallography Open Database and relaxing it with the learned potential PET-OMat"}, "values": {"sites": {"Sr": {"Vzz_1e21_V_per_m2": 2.82, "asymmetry": 0.0, "isotope": "87Sr", "quadrupole_coupling_size_MHz": 20.8, "highest_NQR_line_MHz": 3.46}, "Rh": {"Vzz_1e21_V_per_m2": -17.9, "asymmetry": 0.0}, "N": {"Vzz_1e21_V_per_m2": -5.42, "asymmetry": 0.0, "Vzz_axis": "along c (towards a neighbouring Rh)", "isotope": "14N", "quadrupole_coupling_size_MHz": 2.68, "highest_NQR_line_MHz": 2.01}}}, "ground_state": {"method": "r²SCAN", "program": "dft", "energy_above_hull_meV_per_atom": 62, "magnetic_order": "ferromagnetic", "kind_of_order_is_decided_in_this_method": false}, "notes_on_the_results": {"notes": ["By Löwdin's projections, N's p orbital along the axis of Vzz holds 1.50 electrons, and the two across it 1.30 each on average. These counts move charge from anions to cations, so they compare only between sites with like neighbours, and to about 0.03 electron. In our tests an imbalance of under 0.2 electron followed the gradient poorly.", "At Sr and Rh, a coarser mesh of k-points may change the gradient by up to a quarter, or by 0.04 × 10²¹ V/m² where it is small.", "The remaining notes are on the crystal's structure and ground state.", "The magnetic order is undecided, since the lowest states are too close to rank with confidence.", "The Rh ions lie on a symmetry axis and, by a rough count from the net moment, may have their d level partly filled. Uniform strains that split it led to no clearly lower state, but no run started from a Jahn–Teller distortion that alternates from ion to ion. So r²SCAN could have missed a gap that needs such a distortion, or an order of the orbitals or charges.", "The ground state leaves out spin–orbit coupling, which is strong on Rh, and can change or remove the moments, and with them the order and any gap."]}, "run_times": {"this_property": ["r²SCAN single point with electric field gradients (5 atoms, 3,969 k-points, spin-polarised): 24 s on 16 vCPUs (AMD EPYC).", "r²SCAN single point with electric field gradients (5 atoms, 1,944 k-points, spin-polarised): 35 s on 4 vCPUs (AMD EPYC).", "r²SCAN single point (5 atoms, 1,600 k-points, spin-polarised): 48 s on 4 vCPUs (AMD EPYC).", "Together these used 12 vCPU-minutes."]}}